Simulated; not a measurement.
{"formula": "Li2PdO3", "space_group": "C2/m", "property": "Bader charges", "method": {"name": "r²SCAN, with Bader's analysis of the density", "program": "our DFT code", "known_error": "In our tests on over 100 crystals, our DFT code's and VASP's mean charges of an element differed by 0.01 e in the median, and by about 0.3 e at most, in perchlorates, where our DFT code's match a calculation with all the electrons."}, "notes": ["A Bader charge is not an oxidation state: in a salt it's usually smaller, and in an alloy it also counts how the atoms share the space.", "Our own script averages the atoms' charges, and gives any maximum of the density on a bond between two like atoms of a non-metal or metalloid to those atoms.", "The remaining notes are on the crystal's structure and ground state.", "In our tests on compounds of Rh, Ir, Pd, Pt or Au with oxygen or a halogen, the gap in r²SCAN was typically 30 to 50% narrower than HSE06's, which may itself be too wide."], "values": {"mean_charges_e": {"Li": 0.9, "Pd": 1.45, "O": -1.09}, "mean_basin_volumes_Å3": {"Li": 2.9, "Pd": 10.6, "O": 12.5}}, "structure": {"cell": {"a": 5.111, "b": 8.839, "c": 5.073, "beta": 109.66}, "sites": [["Li", "2a", 0, 0, 0], ["Li", "2d", 0, 0.5, 0.5], ["Li", "4g", 0, 0.3365, 0], ["Pd", "4h", 0, 0.1667, 0.5], ["O", "4i", 0.2314, 0, 0.7366], ["O", "8j", 0.2484, 0.1738, 0.2661]], "relaxed_in": "r²SCAN", "starting_structure": "a calculated one from the Materials Project"}, "ground_state": {"method": "r²SCAN", "program": "our DFT code", "energy_above_hull_meV_per_atom": 0, "magnetic_order": "none"}, "run_times": {"this_property": ["Our DFT code, r²SCAN single point with Bader charges (12 atoms, 360 k-points): 22 s on 4 vCPUs (Intel Xeon)."]}}